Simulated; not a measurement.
{"formula": "Ag3ZnGa", "space_group": "C2/m", "property": "plasma frequency and Fermi velocity", "method": {"name": "r²SCAN", "program": "The DFT code and BoltzTraP2 26.3.1", "known_error": "In our tests on 28 metals, its plasma frequencies missed the measured ones by 13% in the median and were mostly too high, most of all in the magnets Fe and FeSn, at 1.7 and 2.6 times the measured."}, "notes": ["BoltzTraP2 interpolated the bands from 960 irreducible k-points. The sums over the Fermi surface are at 300 K, without spin–orbit coupling. The plasma frequency is Drude's, unscreened. All electrons are taken to have one mean free path λ, which isn't calculated. Correlations that make electrons heavier are left out."], "caution": "The crystal's structure or ground state is in some doubt; see the notes after the results.", "structure": {"cell": {"a": 8.186, "b": 5.175, "c": 9.201, "beta": 116.5}, "sites": [["Ag", "4i", 0.0659, 0, 0.2798], ["Ag", "4i", 0.2838, 0, 0.7226], ["Ag", "4i", 0.3321, 0, 0.1625], ["Zn", "4g", 0, 0.2494, 0], ["Ga", "4h", 0, 0.2647, 0.5]], "relaxed_in": "r²SCAN", "starting_structure": "a calculated one from the Alexandria database"}, "values": {"plasma_frequency_eV": 5.93, "rms_fermi_velocity_1e5_m_per_s": 9.23, "resistivity_times_mean_free_path_1e-16_ohm_m2": 13.7, "lowest_plasma_frequency_eV": 5.57, "highest_plasma_frequency_eV": 6.5, "resistivity_times_mean_free_path_along_best_axis_1e-16_ohm_m2": 11.6, "resistivity_times_mean_free_path_along_worst_axis_1e-16_ohm_m2": 16.9}, "ground_state": {"method": "r²SCAN", "program": "dft", "energy_above_hull_meV_per_atom": 85, "magnetic_order": "none"}, "notes_on_the_results": {"notes": ["The plasma frequency is 6.50 eV along b, 5.67 along a and 5.57 normal to the ab plane, with a root mean square of 5.93. On their own k-mesh, these sums have 0.27 states per eV and atom at the Fermi level.", "The resistivity times λ is 11.6 × 10⁻¹⁶ Ω m² along b, 13.7 along a and 16.9 normal to the ab plane, with a harmonic mean of 13.7.", "The remaining notes are on the crystal's structure and ground state.", "The crystal's relaxation moved far from the starting structure.", "The crystal's structure is within 0.1 Å of space group Fmmm."]}, "run_times": {"this_property": ["r²SCAN single point with band energies, 5 runs (10 atoms, 300 k-points): from 8 s (bands at 141 k-points) to 37 s (bands at 960 k-points) on 16 vCPUs, summing to 1.8 min.", "BoltzTraP2, band interpolation and Boltzmann transport, 3 runs (10 atoms, 6 bands): from 11 s (141 irreducible k-points) to 23 s (960 irreducible k-points) on 4 vCPUs, summing to 45 s.", "Together these used 32 vCPU-minutes."]}}